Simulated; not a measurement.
{"formula": "K4HF3", "space_group": "Pm-3m", "property": "Bader charges", "method": {"name": "r²SCAN, with Bader's analysis of the density", "program": "our DFT code", "known_error": "In our tests on over 100 crystals, our DFT code's and VASP's mean charges of an element differed by 0.01 e in the median, and by about 0.3 e at most, in perchlorates, where our DFT code's match a calculation with all the electrons."}, "notes": ["A Bader charge is not an oxidation state: in a salt it's usually smaller, and in an alloy it also counts how the atoms share the space.", "Our own script averages the atoms' charges, and gives any maximum of the density on a bond between two like atoms of a non-metal or metalloid to those atoms.", "The remaining notes are on the crystal's structure and ground state.", "The gap in r²SCAN is typically 20 to 30% too narrow, by our tests."], "structure": {"cell": {"a": 5.374}, "sites": [["K", "1a", 0, 0, 0], ["K", "3c", 0, 0.5, 0.5], ["H", "1b", 0.5, 0.5, 0.5], ["F", "3d", 0.5, 0, 0]], "relaxed_in": "r²SCAN", "starting_structure": "a calculated one from the Alexandria database"}, "values": {"mean_charges_e": {"K": 0.85, "H": -0.75, "F": -0.88}, "mean_basin_volumes_Å3": {"K": 20.5, "H": 17.1, "F": 18.7}}, "ground_state": {"method": "r²SCAN", "program": "our DFT code", "energy_above_hull_meV_per_atom": 6, "magnetic_order": "none"}, "run_times": {"this_property": ["Our DFT code, r²SCAN single point with Bader charges (8 atoms, 256 k-points): 6 s on 4 vCPUs (Intel Xeon)."]}}